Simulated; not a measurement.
{"formula": "LiGa(NH2)4", "space_group": "P2_1", "property": "Raman spectrum", "method": {"name": "harmonic modes at Γ, from force constants by displacements in r²SCAN+rVV10, and Born charges and Raman tensors by perturbation theory in r²SCAN, with Placzek's formula for a powder's areas at 532 nm and 300 K, off resonance", "program": "The DFT code, with our own scripts for the modes, their symmetries and their areas", "known_error": "In our tests on 40 insulators, half of 110 measured Raman lines were met within 1.4%, and nine in ten within 7%; the line of largest area was the one that is measured strongest in 8 of 10 crystals (whose spectra we took from memory), and no efficiency was set against a measured one."}, "notes": ["Strongest means of largest area. Widths aren't calculated, and a narrow line may stand taller.", "Only a few kinds of bond are examined in naming a mode's motion, so it may also stretch others.", "Polar modes are given at their transverse frequencies, with only the Raman area that is scattered within about 15 cm⁻¹ of those. Their longitudinal and oblique waves scatter at other frequencies, and are left out of the lines, the total and the shares.", "The remaining notes are on the crystal's structure and ground state.", "The gap in r²SCAN+rVV10 is typically 20 to 30% too narrow, by our tests."], "caution": "Some of these results are doubtful; see the notes after them.", "structure": {"cell": {"a": 5.834, "b": 7.285, "c": 5.741, "beta": 103.85}, "sites": [["Li", "2a", 0.1173, 0, 0.3934], ["Ga", "2a", 0.3777, 0.2773, 0.65], ["N", "2a", 0.2382, 0.4879, 0.7594], ["N", "2a", 0.2409, 0.0613, 0.7626], ["N", "2a", 0.2459, 0.2539, 0.3113], ["N", "2a", 0.2841, 0.7793, 0.2825], ["H", "2a", 0.158, 0.0986, 0.8925], ["H", "2a", 0.113, 0.3463, 0.2558], ["H", "2a", 0.2484, 0.4864, 0.9386], ["H", "2a", 0.2206, 0.6612, 0.3386], ["H", "2a", 0.2147, 0.7814, 0.1019], ["H", "2a", 0.3191, 0.6066, 0.7314], ["H", "2a", 0.3726, -0.0228, 0.8502], ["H", "2a", 0.359, 0.2694, 0.2037]], "relaxed_in": "r²SCAN+rVV10", "starting_structure": "a calculated one from the Materials Project"}, "values": {"lines_allowed_by_symmetry": 81, "strongest_line_cm-1": 3444, "strongest_line_percent_of_area": 16, "strongest_line_efficiency_1e-9_per_cm_per_sr": 110, "total_efficiency_1e-9_per_cm_per_sr": 670, "lines": [{"frequency_cm-1": 56, "symmetry": "B", "area_percent_of_strongest": "<1", "kinetic_energy_and_motion": "Ga 40%, N 32%, H 25%"}, {"frequency_cm-1": 63, "symmetry": "A", "area_percent_of_strongest": 9, "kinetic_energy_and_motion": "Ga 60%, N 29%"}, {"frequency_cm-1": 91, "symmetry": "A", "area_percent_of_strongest": 11, "kinetic_energy_and_motion": "Ga 65%, N 24%"}, {"frequency_cm-1": 105, "symmetry": "A", "area_percent_of_strongest": 8, "kinetic_energy_and_motion": "N 61%, H 25%; shifts NH₂ groups"}, {"frequency_cm-1": 127, "symmetry": "B", "area_percent_of_strongest": "<1", "kinetic_energy_and_motion": "N 59%, H 20%, Ga 17%; shifts NH₂ groups"}, {"frequency_cm-1": 127, "symmetry": "A", "area_percent_of_strongest": 2, "kinetic_energy_and_motion": "N 63%, H 20%; shifts NH₂ groups"}, {"frequency_cm-1": 139, "symmetry": "B", "area_percent_of_strongest": 7, "kinetic_energy_and_motion": "N 61%, H 25%; shifts NH₂ groups"}, {"frequency_cm-1": 147, "symmetry": "B", "area_percent_of_strongest": 5, "kinetic_energy_and_motion": "N 59%, H 21%; shifts NH₂ groups"}, {"frequency_cm-1": 162, "symmetry": "A", "area_percent_of_strongest": 11, "kinetic_energy_and_motion": "N 66%, H 25%; shifts NH₂ groups"}, {"frequency_cm-1": 178, "symmetry": "A", "area_percent_of_strongest": 2, "kinetic_energy_and_motion": "N 49%, H 40%; shifts NH₂ groups"}, {"frequency_cm-1": 181, "symmetry": "B", "area_percent_of_strongest": "<1", "kinetic_energy_and_motion": "H 52%, N 34%"}, {"frequency_cm-1": 206, "symmetry": "A", "area_percent_of_strongest": 13, "kinetic_energy_and_motion": "N 65%, H 27%; shifts NH₂ groups"}, {"frequency_cm-1": 220, "symmetry": "B", "area_percent_of_strongest": "<1", "kinetic_energy_and_motion": "N 40%, H 34%, Ga 19%"}, {"frequency_cm-1": 227, "symmetry": "B", "area_percent_of_strongest": 2, "kinetic_energy_and_motion": "N 44%, H 27%, Li 18%; shifts NH₂ groups"}, {"frequency_cm-1": 228, "symmetry": "A", "area_percent_of_strongest": 8, "kinetic_energy_and_motion": "N 45%, H 37%, Ga 16%; shifts NH₂ groups"}, {"frequency_cm-1": 240, "symmetry": "B", "area_percent_of_strongest": "<1", "kinetic_energy_and_motion": "N 66%, H 29%; shifts NH₂ groups"}, {"frequency_cm-1": 248, "symmetry": "A", "area_percent_of_strongest": 1, "kinetic_energy_and_motion": "N 56%, H 25%; shifts NH₂ groups"}, {"frequency_cm-1": 251, "symmetry": "B", "area_percent_of_strongest": 1, "kinetic_energy_and_motion": "N 59%, H 29%; shifts NH₂ groups"}, {"frequency_cm-1": 285, "symmetry": "A", "area_percent_of_strongest": 14, "kinetic_energy_and_motion": "N 52%, H 39%"}, {"frequency_cm-1": 300, "symmetry": "B", "area_percent_of_strongest": 2, "kinetic_energy_and_motion": "N 57%, H 32%; shifts NH₂ groups"}, {"frequency_cm-1": 306, "symmetry": "B", "area_percent_of_strongest": 2, "kinetic_energy_and_motion": "N 50%, H 34%, Li 15%"}, {"frequency_cm-1": 312, "symmetry": "A", "area_percent_of_strongest": 4, "kinetic_energy_and_motion": "N 65%, H 27%; shifts NH₂ groups"}, {"frequency_cm-1": 321, "symmetry": "A", "area_percent_of_strongest": 6, "kinetic_energy_and_motion": "H 81%; turns NH₂ groups"}, {"frequency_cm-1": 337, "symmetry": "A", "area_percent_of_strongest": 4, "kinetic_energy_and_motion": "H 52%, N 43%; turns NH₂ groups"}, {"frequency_cm-1": 356, "symmetry": "A", "area_percent_of_strongest": 2, "kinetic_energy_and_motion": "Li 45%, H 31%, N 23%"}, {"frequency_cm-1": 384, "symmetry": "B", "area_percent_of_strongest": 3, "kinetic_energy_and_motion": "H 49%, N 26%, Li 25%"}, {"frequency_cm-1": 396, "symmetry": "B", "area_percent_of_strongest": 6, "kinetic_energy_and_motion": "H 53%, Li 28%, N 18%"}, {"frequency_cm-1": 456, "symmetry": "B", "area_percent_of_strongest": "<1", "kinetic_energy_and_motion": "H 53%, Li 23%, N 23%; turns NH₂ groups"}, {"frequency_cm-1": 464, "symmetry": "A", "area_percent_of_strongest": 3, "kinetic_energy_and_motion": "Li 46%, H 36%, N 16%"}, {"frequency_cm-1": 494, "symmetry": "A", "area_percent_of_strongest": 2, "kinetic_energy_and_motion": "Li 69%, N 20%"}, {"frequency_cm-1": 500, "symmetry": "B", "area_percent_of_strongest": 2, "kinetic_energy_and_motion": "Li 66%, N 23%"}, {"frequency_cm-1": 507, "symmetry": "A", "area_percent_of_strongest": 17, "kinetic_energy_and_motion": "N 42%, Li 33%, H 17%"}, {"frequency_cm-1": 523, "symmetry": "B", "area_percent_of_strongest": 5, "kinetic_energy_and_motion": "N 47%, Li 25%, H 19%"}, {"frequency_cm-1": 535, "symmetry": "A", "area_percent_of_strongest": 5, "kinetic_energy_and_motion": "N 41%, H 30%, Li 24%"}, {"frequency_cm-1": 541, "symmetry": "B", "area_percent_of_strongest": 6, "kinetic_energy_and_motion": "N 53%, Li 22%, H 21%"}, {"frequency_cm-1": 551, "symmetry": "A", "area_percent_of_strongest": 28, "kinetic_energy_and_motion": "N 71%, H 24%; shifts NH₂ groups"}, {"frequency_cm-1": 557, "symmetry": "B", "area_percent_of_strongest": 17, "kinetic_energy_and_motion": "N 73%, H 16%; shifts NH₂ groups"}, {"frequency_cm-1": 562, "symmetry": "A", "area_percent_of_strongest": 16, "kinetic_energy_and_motion": "N 71%; shifts NH₂ groups"}, {"frequency_cm-1": 571, "symmetry": "A", "area_percent_of_strongest": 15, "kinetic_energy_and_motion": "N 70%, Ga 18%; shifts NH₂ groups"}, {"frequency_cm-1": 572, "symmetry": "B", "area_percent_of_strongest": 4, "kinetic_energy_and_motion": "N 73%, Ga 17%; shifts NH₂ groups"}, {"frequency_cm-1": 584, "symmetry": "B", "area_percent_of_strongest": 6, "kinetic_energy_and_motion": "N 61%, H 17%, Ga 17%; shifts NH₂ groups"}, {"frequency_cm-1": 592, "symmetry": "A", "area_percent_of_strongest": 9, "kinetic_energy_and_motion": "H 67%, N 30%; turns NH₂ groups"}, {"frequency_cm-1": 624, "symmetry": "B", "area_percent_of_strongest": 1, "kinetic_energy_and_motion": "H 75%, N 20%; turns NH₂ groups"}, {"frequency_cm-1": 668, "symmetry": "A", "area_percent_of_strongest": 1, "kinetic_energy_and_motion": "H 82%, N 16%; turns NH₂ groups"}, {"frequency_cm-1": 697, "symmetry": "B", "area_percent_of_strongest": "<1", "kinetic_energy_and_motion": "H 89%; turns NH₂ groups"}, {"frequency_cm-1": 703, "symmetry": "B", "area_percent_of_strongest": 1, "kinetic_energy_and_motion": "H 83%; turns NH₂ groups"}, {"frequency_cm-1": 730, "symmetry": "A", "area_percent_of_strongest": "<1", "kinetic_energy_and_motion": "H 85%; turns NH₂ groups"}, {"frequency_cm-1": 752, "symmetry": "A", "area_percent_of_strongest": 4, "kinetic_energy_and_motion": "H 89%; turns NH₂ groups"}, {"frequency_cm-1": 775, "symmetry": "B", "area_percent_of_strongest": "<1", "kinetic_energy_and_motion": "H 88%; turns NH₂ groups"}, {"frequency_cm-1": 784, "symmetry": "B", "area_percent_of_strongest": 2, "kinetic_energy_and_motion": "H 88%; turns NH₂ groups"}, {"frequency_cm-1": 786, "symmetry": "A", "area_percent_of_strongest": 3, "kinetic_energy_and_motion": "H 93%; turns NH₂ groups"}, {"frequency_cm-1": 810, "symmetry": "A", "area_percent_of_strongest": 3, "kinetic_energy_and_motion": "H 94%; turns NH₂ groups"}, {"frequency_cm-1": 816, "symmetry": "B", "area_percent_of_strongest": "<1", "kinetic_energy_and_motion": "H 91%; turns NH₂ groups"}, {"frequency_cm-1": 841, "symmetry": "A", "area_percent_of_strongest": 2, "kinetic_energy_and_motion": "H 90%; turns NH₂ groups"}, {"frequency_cm-1": 865, "symmetry": "B", "area_percent_of_strongest": "<1", "kinetic_energy_and_motion": "H 93%; turns NH₂ groups"}, {"frequency_cm-1": 883, "symmetry": "B", "area_percent_of_strongest": 2, "kinetic_energy_and_motion": "H 91%; turns NH₂ groups"}, {"frequency_cm-1": 898, "symmetry": "A", "area_percent_of_strongest": 1, "kinetic_energy_and_motion": "H 90%; turns NH₂ groups"}, {"frequency_cm-1": 1514, "symmetry": "A", "area_percent_of_strongest": "<1", "kinetic_energy_and_motion": "H 92%; bends NH₂ groups"}, {"frequency_cm-1": 1532, "symmetry": "B", "area_percent_of_strongest": "<1", "kinetic_energy_and_motion": "H 92%; bends NH₂ groups"}, {"frequency_cm-1": 1542, "symmetry": "A", "area_percent_of_strongest": 3, "kinetic_energy_and_motion": "H 93%; bends NH₂ groups"}, {"frequency_cm-1": 1561, "symmetry": "B", "area_percent_of_strongest": "<1", "kinetic_energy_and_motion": "H 92%; bends NH₂ groups"}, {"frequency_cm-1": 1564, "symmetry": "B", "area_percent_of_strongest": "<1", "kinetic_energy_and_motion": "H 92%; bends NH₂ groups"}, {"frequency_cm-1": 1579, "symmetry": "A", "area_percent_of_strongest": "<1", "kinetic_energy_and_motion": "H 92%; bends NH₂ groups"}, {"frequency_cm-1": 1598, "symmetry": "B", "area_percent_of_strongest": 1, "kinetic_energy_and_motion": "H 92%; bends NH₂ groups"}, {"frequency_cm-1": 1599, "symmetry": "A", "area_percent_of_strongest": 1, "kinetic_energy_and_motion": "H 93%; bends NH₂ groups"}, {"frequency_cm-1": 3437, "symmetry": "A", "area_percent_of_strongest": 46, "kinetic_energy_and_motion": "H 96%; stretches N–H symmetrically"}, {"frequency_cm-1": 3438, "symmetry": "B", "area_percent_of_strongest": 4, "kinetic_energy_and_motion": "H 96%; stretches N–H symmetrically"}, {"frequency_cm-1": 3444, "symmetry": "A", "area_percent_of_strongest": 100, "kinetic_energy_and_motion": "H 95%; stretches N–H symmetrically"}, {"frequency_cm-1": 3445, "symmetry": "B", "area_percent_of_strongest": 13, "kinetic_energy_and_motion": "H 95%; stretches N–H symmetrically"}, {"frequency_cm-1": 3454, "symmetry": "A", "area_percent_of_strongest": 26, "kinetic_energy_and_motion": "H 95%; stretches N–H symmetrically"}, {"frequency_cm-1": 3455, "symmetry": "B", "area_percent_of_strongest": 4, "kinetic_energy_and_motion": "H 95%; stretches N–H symmetrically"}, {"frequency_cm-1": 3469, "symmetry": "A", "area_percent_of_strongest": 51, "kinetic_energy_and_motion": "H 96%; stretches N–H symmetrically"}, {"frequency_cm-1": 3470, "symmetry": "B", "area_percent_of_strongest": 3, "kinetic_energy_and_motion": "H 96%; stretches N–H symmetrically"}, {"frequency_cm-1": 3515, "symmetry": "A", "area_percent_of_strongest": 12, "kinetic_energy_and_motion": "H 92%; stretches N–H antisymmetrically"}, {"frequency_cm-1": 3515, "symmetry": "B", "area_percent_of_strongest": 3, "kinetic_energy_and_motion": "H 92%; stretches N–H antisymmetrically"}, {"frequency_cm-1": 3528, "symmetry": "B", "area_percent_of_strongest": 7, "kinetic_energy_and_motion": "H 92%; stretches N–H antisymmetrically"}, {"frequency_cm-1": 3528, "symmetry": "A", "area_percent_of_strongest": 13, "kinetic_energy_and_motion": "H 92%; stretches N–H antisymmetrically"}, {"frequency_cm-1": 3547, "symmetry": "A", "area_percent_of_strongest": 16, "kinetic_energy_and_motion": "H 92%; stretches N–H antisymmetrically"}, {"frequency_cm-1": 3547, "symmetry": "B", "area_percent_of_strongest": 5, "kinetic_energy_and_motion": "H 92%; stretches N–H antisymmetrically"}, {"frequency_cm-1": 3568, "symmetry": "A", "area_percent_of_strongest": 15, "kinetic_energy_and_motion": "H 92%; stretches N–H antisymmetrically"}, {"frequency_cm-1": 3568, "symmetry": "B", "area_percent_of_strongest": 4, "kinetic_energy_and_motion": "H 92%; stretches N–H antisymmetrically"}], "optical_modes_by_where_symmetry_allows_them": {"Raman and infrared": "41A + 40B"}, "mean_electronic_permittivity": 2.68}, "ground_state": {"method": "r²SCAN+rVV10", "program": "dft", "energy_above_hull_meV_per_atom": 6, "magnetic_order": "none"}, "notes_on_the_results": {"notes": ["In the vibration at 3444 cm⁻¹, with the largest move of an atom taken as 0.1 Å, the first-order changes of length include +0.01 to +0.11 Å for N–H (1.01 to 1.02 Å long).", "For the three strongest lines, the sites with at least 15% of the kinetic energy are: H2 (74%) and H8 (15%) in the A line at 3444 cm⁻¹; H3 (53%) and H6 (42%) in the A line at 3469 cm⁻¹; H5 (51%) and H4 (44%) in the A line at 3437 cm⁻¹. An element's sites are numbered in the structure's order.", "In its harmonic spectrum, by frozen waves, a mode at Γ or on the zone's boundary is too soft, beside the calculation's noise, to be sure of its frequency or that it's real.", "The remaining notes are on the crystal's structure and ground state.", "The crystal lies 6 meV per atom above another structure of this formula, one from the Materials Project in space group P2_1/c."]}, "run_times": {"this_property": ["r²SCAN+rVV10 finite-difference Γ-point phonons with their ground state (28 atoms, 40 k-points): 3.9 min on 16 vCPUs (AMD EPYC).", "r²SCAN DFPT permittivity and Born charges with their ground state (28 atoms, 40 k-points, further k-points of its own for the field's response): 22 s on 16 vCPUs (AMD EPYC).", "r²SCAN DFPT Raman tensors and χ⁽²⁾ with their ground state (28 atoms, 3×3×3 k-mesh, 4×4×4 k-mesh for the density and further k-points of its own for the field's response): 73 s on 16 vCPUs (Intel Xeon).", "Together these used 88 vCPU-minutes."]}}